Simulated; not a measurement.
{"material": "amorphous Ta₆₂Si₂₃B₈Ni₇", "nominal_atomic_percent": {"B": 8.0, "Ni": 7.0, "Si": 23.0, "Ta": 62.0}, "how_its_cells_were_made": "The learned potential PET-MAD-S 1.6 cooled 6 melts of about 100 atoms (starting temperature 4500 K) at 120 K/ps, with its pressure corrected to DFT's, to 45% of their starting temperature, and then to 300 K in a few ps. VASP, in r²SCAN at one k-point, without spin, then relaxed each glass's atoms and volume at 0 K. So fast a quench leaves more disorder than a real glass has, and the composition may really crystallise or unmix.", "cell": "Number 3 of 6. One cell's values scatter about the glass's.", "atoms_in_the_cell": {"B": 8, "Ni": 7, "Si": 23, "Ta": 62}, "structure": {"method": "A learned potential's quench, relaxed in r²SCAN by VASP.", "cubic_cell_side_angstrom": 11.629, "positions_angstrom": {"B": [[8.81, 2.18, 0.52], [8.42, 7.82, 3.65], [7.91, 4.76, 5.64], [6.66, 10.33, 0.54], [1.75, 11.04, 10.36], [3.71, 5.84, 7.12], [11.44, 8.58, 6.98], [9.53, 5.38, 6.02]], "Ni": [[9.71, 11.21, 8.86], [4.13, 5.03, 3.19], [4.56, 9.85, 4.79], [10.48, 2.61, 10.82], [3.83, 7.6, 2.17], [8.68, 9.58, 4.84], [4.55, 4.53, 0.81]], "Si": [[2.9, 9.31, 3.32], [1.12, 7.32, 9.65], [3.35, 4.42, 10.6], [3.4, 6.95, 4.38], [10.67, 6.29, 1.21], [4.02, 1.38, 8.89], [4.06, 0.73, 0.79], [10.55, 1.8, 5.77], [3.96, 6.83, 8.84], [6.0, 6.07, 7.74], [11.11, 4.03, 9.08], [7.06, 3.68, 9.45], [5.65, 6.21, 1.57], [0.23, 2.81, 0.83], [2.68, 2.93, 3.77], [7.83, 7.59, 10.63], [0.89, 6.42, 4.66], [11.29, 0.26, 10.39], [2.06, 2.72, 7.45], [2.59, 5.59, 1.51], [7.4, 10.83, 8.67], [3.56, 11.56, 5.66], [8.22, 6.58, 8.56]], "Ta": [[10.72, 6.5, 7.91], [7.76, 9.94, 2.45], [1.85, 5.0, 8.55], [5.67, 8.45, 0.19], [1.07, 7.62, 2.22], [4.26, 2.25, 5.84], [2.05, 0.08, 8.03], [10.84, 8.45, 4.9], [6.8, 9.76, 6.21], [10.13, 8.81, 2.1], [4.58, 7.96, 6.51], [8.33, 1.45, 10.0], [9.8, 11.61, 3.98], [4.54, 3.95, 8.23], [0.32, 9.64, 0.05], [0.58, 10.49, 3.08], [8.13, 6.79, 1.38], [2.98, 9.84, 0.67], [1.36, 1.16, 5.52], [1.86, 9.7, 5.89], [0.19, 9.62, 8.86], [6.01, 7.77, 3.69], [9.1, 5.11, 10.49], [6.12, 0.33, 4.48], [0.09, 1.88, 3.21], [10.07, 6.15, 3.72], [11.2, 1.58, 8.16], [8.47, 0.53, 6.59], [2.66, 2.92, 1.24], [3.21, 7.09, 11.25], [9.5, 3.56, 4.46], [7.25, 4.9, 3.32], [7.85, 7.01, 5.98], [8.14, 1.95, 2.84], [9.17, 9.01, 7.7], [8.98, 3.6, 7.51], [5.24, 2.52, 2.65], [6.9, 2.79, 5.36], [11.01, 10.86, 6.39], [4.77, 10.82, 7.64], [1.72, 2.25, 10.13], [5.17, 10.41, 2.23], [10.4, 7.64, 10.7], [9.71, 3.99, 1.64], [5.14, 2.49, 10.85], [1.74, 7.23, 6.99], [6.92, 0.85, 0.81], [0.69, 4.58, 2.86], [6.4, 1.63, 7.93], [8.6, 9.98, 11.09], [5.89, 5.78, 10.41], [2.6, 4.6, 5.65], [7.12, 3.82, 0.65], [11.6, 4.21, 6.31], [1.32, 0.48, 0.82], [3.04, 0.41, 3.24], [6.16, 8.48, 8.82], [5.39, 5.24, 5.48], [5.45, 11.14, 10.43], [3.05, 9.26, 9.38], [0.68, 5.11, 11.2], [10.02, 0.3, 1.18]]}}, "density": {"method": "The volume that VASP's r²SCAN gave after the learned potential's quench.", "known_error": "Against 31 measured amorphous metals it was 3% high on average, and its root-mean-square error in a change was 9%.", "g_per_cm3": 13.1}, "resistivity": {"method": "Calculated by the Kubo–Greenwood formula, in r²SCAN without spin, by our plane-wave PAW DFT code, at 500 eV on a shifted 3×3×3 mesh. The formula's delta function is broadened to a half-width of 0.1 eV at 1/e of its height. The conductivity is averaged over the axes. The structure is VASP's relaxed one, with no thermal motion, so the temperature enters only by the Fermi function. Spin–orbit coupling, localisation beyond the cell, and a real sample's impurities, voids and surfaces are left out.", "known_error": "It narrowly missed our bar on 93 measured amorphous metals with under 40% of Mn, Fe and Co. It was about 10% low on average, and the root-mean-square error of the logarithm was 26% (32% among films), against 53% for one constant. By a split made afterwards, the 71 that are based on transition metals give 21% against 28%, with 83% of clearly different pairs in the right order, where our bar is 85%. All ten that measure over 300 µΩ cm came out at 0.4 to 0.7 of that. Only one of the 93 held nitrogen, and none was a boride or phosphide of an early transition metal.", "at_300_k_microohm_cm": 185.0, "at_other_broadenings_microohm_cm": {"0.05 eV": 198.0, "0.2 eV": 183.0, "0.4 eV": 183.0}, "notes_on_the_results": {"cautions": ["Among the checked alloys that were calculated at 100 to 200 µΩ cm, one constant did as well as this method (22%), so a small difference from another such alloy may not be real."]}}, "density_of_states": {"method": "Our sums over the same levels, in r²SCAN without spin, by our plane-wave PAW DFT code, each broadened by exp(−x²/s²) with s = 0.15 eV, and counting both spins.", "known_error": "It wasn't checked against measurements. A measured Sommerfeld coefficient is larger than the bare one, by the electrons' coupling to vibrations and spins.", "at_the_fermi_level_per_ev_and_atom": 0.55}, "run_times": ["r²SCAN ground state and Kubo–Greenwood sums in our DFT code (100 atoms): 268 s on 16 vCPUs (AMD EPYC)."]}